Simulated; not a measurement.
{"formula": "Sr5CaBi4", "space_group": "C2/m", "property": "plasma frequency and Fermi velocity", "method": {"name": "r²SCAN+rVV10", "program": "The DFT code and BoltzTraP2 26.3.1", "known_error": "In our tests on 28 metals, its plasma frequencies missed the measured ones by 13% in the median and were mostly too high, most of all in the magnets Fe and FeSn, at 1.7 and 2.6 times the measured."}, "notes": ["The remaining notes are on the crystal's structure and ground state.", "The ground state's two gaps alone don't show whether spin–orbit coupling has inverted the bands."], "caution": "Some of these results are doubtful; see the notes after them.", "values": {"plasma_frequency_eV": null, "rms_fermi_velocity_1e5_m_per_s": null, "resistivity_times_mean_free_path_1e-16_ohm_m2": null}, "structure": {"cell": {"a": 17.877, "b": 5.36, "c": 8.289, "beta": 91.76}, "sites": [["Sr", "2a", 0, 0, 0], ["Sr", "4i", 0.3382, 0, 0.9928], ["Sr", "4i", 0.3425, 0, 0.516], ["Ca", "2c", 0, 0, 0.5], ["Bi", "4i", 0.1885, 0, 0.2481], ["Bi", "4i", 0.4813, 0, 0.2562]], "relaxed_in": "r²SCAN+rVV10", "starting_structure": "a calculated one from the Alexandria database"}, "ground_state": {"method": "r²SCAN+rVV10", "program": "dft", "energy_above_hull_meV_per_atom": 89, "magnetic_order": "none"}, "notes_on_the_results": {"notes": ["BoltzTraP2 interpolated the bands from 8493 irreducible k-points. The sums over the Fermi surface are at 300 K, without spin–orbit coupling. The plasma frequency is Drude's, unscreened. All electrons are taken to have one mean free path λ, which isn't calculated. Correlations that make electrons heavier are left out. The figures below failed a check, so they are only a guide, and aren't given as values.", "The plasma frequency is 0.56 eV along c, 0.24 along b and 0.20 normal to the bc plane, with a root mean square of 0.37. The root-mean-square velocity is 3.40 × 10⁵ m/s. On their own k-mesh, these sums have 0.018 states per eV and atom at the Fermi level.", "The resistivity times λ is 613 × 10⁻¹⁶ Ω m² along c, 3000 along b and 5300 normal to the bc plane, with a harmonic mean of 1400. A product of over 999 isn't given as a value, since it is only rough, and the k-mesh's noise can make it far too low.", "With under 0.02 states per eV and atom at the Fermi level the sums are unsure, since the k-meshes may miss or misjudge such small pockets of carriers. The valence and conduction bands overlap by next to nothing, if at all, so the number of carriers depends strongly on the temperature.", "A plasma frequency under 0.2 eV may be mostly the k-mesh's noise.", "The remaining notes are on the crystal's structure and ground state.", "The ground state's bands, in r²SCAN+rVV10, touch or overlap only slightly, and that functional can close a real gap."]}, "run_times": {"this_property": ["r²SCAN+rVV10 single point with band energies, 15 runs (10 atoms, 128 k-points): from 16 s (bands at 60 k-points) to 96 s (bands at 2,123 k-points) on 16 vCPUs (AMD EPYC), summing to 12 min.", "BoltzTraP2, band interpolation and Boltzmann transport, 5 runs (10 atoms, 3 bands): from 2 s (60 irreducible k-points) to 50 s (3,128 irreducible k-points) on 4 vCPUs (AMD EPYC), summing to 63 s.", "BoltzTraP2, band interpolation and Boltzmann transport (10 atoms, 3 bands, 8,493 irreducible k-points): 3.7 min on 32 vCPUs (AMD EPYC).", "Together these used 5.1 vCPU-hours."]}}